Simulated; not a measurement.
{"formula": "C4H4Li2O6", "space_group": "C222_1", "property": "relaxed structure and formation energy", "method": {"name": "r²SCAN+rVV10", "program": "dft", "known_error": "On molecular and organic crystals with hydrogen in our tests, none with a Hubbard U, it put 14 formation energies 0.1 eV per atom below their measured enthalpies, and made volumes 5% too small, on average. Its competing phases and elements may have used one too. Put on one zero, their energies agreed within 0.13 meV per atom in nine of ten, but about one magnetic run in fifty ended in another state."}, "notes": ["The hull is built from a list of measured and predicted phases of these elements, in the same method. Most of those were relaxed by a learned potential and then loosely by DFT, which in a few left the potential's cell as it was.", "The formation energy leaves out zero-point energy, which matters with so much hydrogen.", "An organic compound can lie far above the hull and still keep, since its bonds change only over high barriers.", "The groups are judged by their atoms' distances, and leave out bonds to metals.", "A label such as H1 counts that element's sites, in the structure's order.", "The formation energy is relative to bcc Li, H₂ molecules, graphite and O₂ molecules.", "Another structure of this formula may hold other molecules, as an isomer does, and then isn't a form of the same compound.", "The gap in r²SCAN+rVV10 is typically 20 to 30% too narrow, by our tests."], "values": {"formation_energy_eV_per_atom": -1.171, "energy_above_hull_meV_per_atom": 134, "cohesive_energy_eV_per_atom": 4.95, "band_gap_eV": 4.92, "gap_is_direct": false, "least_direct_gap_eV": 4.95, "density_g_per_cm3": 1.81, "volume_Å3_per_atom": 9.27, "magnetic_order": "none", "covalent_groups_of_non_metals_per_formula_unit": {"C4H4O6": 1}, "dimensions_of_bonding": 3, "is_polar": false, "nearest_neighbours_Å": {"H–O": 0.99, "H–C": 1.1, "C–O": 1.26, "Li–O": 1.9}, "neighbours": {"Li": "4 O at 1.90 to 1.94 Å [LiO₄, with angles of 85 to 122°]", "H1": "1 C at 1.10 Å", "H2": "1 O at 0.99 Å, facing 1 O at 1.65 Å (O–H···O 179°)", "C1": "1 H at 1.10 Å, 1 O at 1.42 Å and 2 C at 1.53 and 1.56 Å", "C2": "2 O at 1.26 Å (125° apart) and 1 C at 1.53 Å", "O1": "1 C at 1.26 Å and 1 Li at 1.90 Å", "O2": "1 C at 1.26 Å and 2 Li at 1.93 and 1.94 Å", "O3": "1 H at 0.99 Å, 1 C at 1.42 Å and 1 Li at 1.92 Å"}, "shortest_distances_of_other_pairs_Å": {"Li–Li": 3.3}, "lowest_mixture_of_other_formulas": [{"formula": "LiHCO3", "space_group": "P-1", "share_of_atoms": 0.375, "formation_energy_eV_per_atom": -1.654, "structure_is_by_analogy": true}, {"formula": "H2O", "space_group": "R-3", "share_of_atoms": 0.281, "formation_energy_eV_per_atom": -1.067, "structure_is_from": "the Materials Project"}, {"formula": "Li2CO3", "space_group": "C2/c", "share_of_atoms": 0.188, "formation_energy_eV_per_atom": -2.05, "structure_is_from": "the Materials Project"}, {"formula": "C", "share_of_atoms": 0.156}], "energy_above_that_mixture_meV_per_atom": 134}, "measured": ["Measured at 120 K: a = 5.580 Å, b = 9.106 Å and c = 12.018 Å (Yeung et al., Crystal Growth & Design, 2011; COD 4500164). The relaxed volume is 2.8% smaller. In the measured cell, the relaxed fractional coordinates put every atom but H within 0.08 Å of its measured place, and every H within 0.23 Å. A measured place of H is often rough, above all where it was found with X-rays, which hardly see H and put it too near the atom that it is bonded to.", "Measured: volume 9.54 Å³/atom (120 K, diffraction)."], "structure": {"cell": {"a": 5.544, "b": 9.076, "c": 11.794}, "sites": [["Li", "8c", 0.0937, 0.2062, 0.0679], ["H", "8c", 0.0799, 0.4174, 0.8399], ["H", "8c", 0.1355, 0.077, 0.6475], ["C", "8c", 0.027, 0.4709, 0.1852], ["C", "8c", 0.2056, 0.4296, 0.3763], ["O", "8c", 0.119, 0.0163, 0.1345], ["O", "8c", 0.2097, 0.3113, 0.4321], ["O", "8c", 0.21, 0.369, 0.1556]], "relaxed_in": "r²SCAN+rVV10", "before_relaxation": {"source": "a measured one from the Crystallography Open Database", "space_group": "C222_1", "cell": {"a": 5.58, "b": 9.106, "c": 12.018}, "sites": [["Li", "8c", 0.1004, 0.2026, 0.0677], ["H", "8c", 0.078, 0.442, 0.842], ["H", "8c", 0.158, 0.087, 0.646], ["C", "8c", 0.0286, 0.4651, 0.1866], ["C", "8c", 0.1999, 0.4248, 0.3766], ["O", "8c", 0.126, 0.0114, 0.1336], ["O", "8c", 0.1996, 0.3095, 0.4343], ["O", "8c", 0.2115, 0.3624, 0.1596]]}}, "notes_on_the_results": {"notes": ["DFT reaches this structure both by itself and after a learned potential has taken the relaxation's first steps. No distortion of lower symmetry was looked for, except any that an order of spins or orbitals brings, so the crystal may be unstable against one.", "Through its 4 O, Li shares corners with 2 Li (Li–O–Li 117°). That count leaves out C.", "Another structure of this formula, a measured one (COD 4508049) in space group P2_1/c, lies 10 meV per atom below the crystal. That structure has a formation energy of −1.181 eV per atom and 8.8 Å³ per atom, and is listed with 32 atoms in its primitive cell. On its own mesh of k-points, that structure's gap is 4.4 eV in r²SCAN+rVV10.", "No moments survive from a start with parallel spins.", "The band gap is indirect, from a point near k = (0.22, 1, 0) to a point near k = (0.56, 0, 0). At their nearest, the two edges' k-points lie 0.25 Å⁻¹ apart. The least direct gap lies at a point near k = (0.64, 0, 0). Here k is in the reciprocal axes of the conventional cell."]}, "run_times": {"relaxation_and_ground_state": ["The learned potential PET-MAD, first guess at the structure, which DFT may not use (32 atoms): 52 s on 4 vCPUs (AMD EPYC).", "r²SCAN+rVV10 single point, 3 runs (32 atoms): from 12 s (30 k-points, spin-polarised) to 20 s (120 k-points) on 16 vCPUs (AMD EPYC), summing to 46 s.", "r²SCAN+rVV10 relaxation, 2 runs (32 atoms, 10 steps): 16 s (24 k-points) and 20 s (30 k-points) on 16 vCPUs (AMD EPYC).", "r²SCAN+rVV10 single point with band energies, 3 runs (32 atoms, 30 k-points): from 8 s (bands at 12 k-points) to 18 s (bands at 60 k-points) on 16 vCPUs (AMD EPYC), summing to 36 s.", "Together these used 35 vCPU-minutes."]}}